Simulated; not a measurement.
{"formula": "Sb2Te2Se", "space_group": "R-3m", "property": "point defect", "of": {"defect": "Sb vacancy"}, "method": {"name": "HSE06 supercell at one k-point, with the atoms held where r²SCAN+rVV10 left them after a search in PBEsol, and corrected for its size", "program": "VASP 6.6.1, with our DFT code for the band gap and the permittivities, and pydefect 0.10.1 for the correction", "known_error": "This sort of defect wasn't checked systematically, but donors' levels deeper than 0.1 eV were 0.3 eV from measured ones on average, and anion vacancies' 0.5 eV."}, "notes": ["At a charge of −1 or above, the vacancy's holes can bond the anions around it in many ways. So further starting structures brought those anions together, or moved one towards the empty site. The most promising new structures, if any, were also relaxed in r²SCAN+rVV10, and count where it finds them clearly lower. A still lower one isn't ruled out.", "A shallow level's depth isn't the hybrid's own, since the model takes its mass and permittivity from the study in r²SCAN.", "The remaining notes are on the crystal's structure and ground state.", "The ground state's two gaps alone don't show whether spin–orbit coupling has inverted the bands.", "Without spin–orbit coupling, a narrow gap in r²SCAN+rVV10 of a compound of Sb, Te, Hg or Tl can be too wide as well as too narrow.", "With spin–orbit coupling a gap in r²SCAN+rVV10 is usually too narrow, unless the bands are inverted, so it needn't be nearer the real one than the gap without."], "caution": "Some of these results are doubtful; see the notes after them.", "values": {"host_band_gap_eV": 0.35, "stable_charges": [0, -1, -2, -3], "transition_levels": [{"charges": "0/-1", "above_valence_band_eV": 0.0, "below_conduction_band_eV": 0.35, "kind": "shallow acceptor"}, {"charges": "-1/-2", "above_valence_band_eV": 0.0, "below_conduction_band_eV": 0.35, "kind": "shallow acceptor"}, {"charges": "-2/-3", "above_valence_band_eV": 0.0, "below_conduction_band_eV": 0.35, "kind": "shallow acceptor"}]}, "structure": {"cell": {"a": 4.199, "c": 30.499}, "sites": [["Sb", "6c", 0, 0, 0.3919], ["Te", "6c", 0, 0, 0.218], ["Se", "3a", 0, 0, 0]], "relaxed_in": "r²SCAN+rVV10", "starting_structure": "a measured one from the Crystallography Open Database"}, "ground_state": {"method": "r²SCAN+rVV10", "program": "our DFT code", "energy_above_hull_meV_per_atom": 0, "magnetic_order": "none"}, "notes_on_the_results": {"notes": ["Charges from +1 to −3 were calculated, in a supercell of 50 atoms whose images lie 11.1 Å apart. There, at one mean-value k-point, away from Γ, VASP relaxed 25 defect structures with PBEsol, and then, with r²SCAN+rVV10, the best at each charge that the defect held. A relaxation stops, often at its first step in the second functional, once it is predicted to gain under 4 meV more in the first or 8 meV in the second, and that gain is counted. One that runs out of steps may have up to 50 meV left. The size correction (after Kumagai and Oba) uses a static permittivity of 20 to 151 by axis, from our DFT code's perturbation theory with r²SCAN. That functional gives this crystal a direct gap of only 0.21 eV, so the permittivity is a rough one, from a coarse k-mesh that avoids the points of high symmetry.", "VASP then ran HSE06 on two of the defect's structures and on the perfect cell, with the atoms held. Those are the states that were stable in r²SCAN or might become so, and the hybrid hasn't tested any other charge. The valence-band top is the perfect cell's highest level, moved by r²SCAN's step from its k-point to the true top, and the gap of 0.3 eV is HSE06's by our DFT code. These values leave out spin–orbit coupling, which narrows the ground state's gap by 0.11 eV.", "As the Fermi level rises through the gap, the defect's charge goes from 0 to −1, then −2, then −3. (0/−1) is shallow: no deeper state of its hole was found, and a hydrogen-like model with a calculated band mass of 0.15 free-electron masses binds it by under 0.01 eV. (−1/−2) is shallow: no deeper state of its hole was found, and a hydrogen-like model with a calculated band mass of 0.15 free-electron masses binds it by under 0.01 eV. (−2/−3) is shallow: no deeper state of its hole was found, and a hydrogen-like model with a calculated band mass of 0.15 free-electron masses binds it by under 0.01 eV. No positive state was found to be stable in the gap.", "Counting from the valence-band top, the study from r²SCAN+rVV10's energies, in the same gap, has (0/−1) shallow, under 0.01 eV from the valence-band top by a hydrogen-like model; (−1/−2) shallow, under 0.01 eV from the valence-band top by a hydrogen-like model; (−2/−3) shallow, under 0.01 eV from the valence-band top by a hydrogen-like model.", "At a charge of −3, its 3 nearest Te (at first 2.98 Å away) move about 0.1 Å inwards, and its 3 nearest Se (at first 3.01 Å away) move about 0.05 Å outwards.", "In HSE06 some of the charge is in a band at a charge of −2, so that state is left out.", "These further numbers aren't settled. A state at a charge of −2 isn't counted, since some of the charge is in a band. If it is counted, then by HSE06's own states, at −2 and −3, (−2/−3) lies 0.34 eV inside the valence band. The energy of so spread a hole depends on the cell. At its one k-point, the perfect crystal's highest filled level lies 0.34 eV below the valence-band top, and the hole gains up to 0.08 eV by exchange with itself.", "The remaining notes are on the crystal's structure and ground state.", "Learned potentials relaxed some other structures of this formula and put them higher, and DFT didn't calculate them, so one may still be lower."]}, "run_times": {"this_property": ["Our DFT code, r²SCAN single point, 2 runs (5 atoms): 6 s (100 k-points) and 8 s (338 k-points) on 4 vCPUs (AMD EPYC).", "Our DFT code, r²SCAN single point with band energies, 4 runs (5 atoms): from 3 s (121 k-points, bands at 4 k-points) to 10 s (169 k-points, bands at 88 k-points) on 4 vCPUs (AMD EPYC), summing to 22 s.", "Our DFT code, HSE06 single point with band energies, 4 runs (5 atoms, 100 k-points): from 37 s (bands at 3 k-points) to 56 s (bands at 4 k-points) on 16 vCPUs (AMD EPYC), summing to 3.1 min.", "Our DFT code, r²SCAN DFPT permittivity and Born charges with their ground state (5 atoms, 64 k-points): 3.5 min on 4 vCPUs (AMD EPYC).", "Our DFT code, r²SCAN DFPT Γ-point phonons with their ground state (5 atoms, 64 k-points): 4.2 min on 4 vCPUs (AMD EPYC).", "pydefect, finite-size charge corrections, 29 runs: 2 to 3 s each on 4 vCPUs (AMD EPYC), summing to 71 s.", "Its runs, timed or not, include those on the perfect crystal, and the semilocal search for the defect's structures."]}}